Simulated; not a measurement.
{"formula": "Cd4SeS3", "space_group": "R3m", "property": "surface energy and band edges", "of": {"face": "(1 0 -1 1)", "terminations": ["S, with Cd at 0.22 Å, S at 0.91 Å, Cd at 1.13 Å and Se at 1.81 Å beneath it as cut", "Cd, with S at 0.22 Å, Cd at 0.88 Å and Se at 1.11 Å beneath it as cut"]}, "method": {"name": "r²SCAN+rVV10 on a slab", "program": "dft"}, "notes": ["The cut breaks 7.0 Cd–S (2.55 Å) and 1.7 Cd–Se (2.61 Å) bonds per nm², for the two new faces together.", "The slab's two sides differ, so its energy and stress are their means, and any pair of numbers is in the order of the terminations.", "The slab is bare and stoichiometric. A learned potential (PET-OMat) chose its cut.", "The remaining notes are on the crystal's structure and ground state.", "The gap in r²SCAN+rVV10 is typically 20 to 30% too narrow, by our tests."], "caution": "Some of these results are doubtful; see the notes after them.", "values": {"mean_surface_energy_J_per_m2": null, "ionisation_energy_eV": null, "electron_affinity_eV": null}, "structure": {"cell": {"a": 4.179, "c": 40.993}, "sites": [["Cd", "3a", 0, 0, 0], ["Cd", "3a", 0, 0, 0.2447], ["Cd", "3a", 0, 0, 0.4964], ["Cd", "3a", 0, 0, 0.7481], ["Se", "3a", 0, 0, 0.3091], ["S", "3a", 0, 0, 0.0617], ["S", "3a", 0, 0, 0.5582], ["S", "3a", 0, 0, 0.8099]], "relaxed_in": "r²SCAN+rVV10", "starting_structure": "a calculated one from the Alexandria database", "slab": {"atoms": 40, "thickness_A": 18.0, "surface_cell": {"a": 4.18, "b": 13.88, "gamma": 98.7}}}, "ground_state": {"method": "r²SCAN+rVV10", "program": "dft", "energy_above_hull_meV_per_atom": 7, "magnetic_order": "none"}, "notes_on_the_results": {"notes": ["As cut, the slab seems to have an electric field inside, from a polar cut or from charge that passes between its sides, and it wasn't relaxed. Another termination of this face needn't have one. Such a field tilts a slab's levels, and makes its energy depend on its thickness. So its figures are unreliable, and none is given as a value.", "The remaining notes are on the crystal's structure and ground state.", "Another structure of this formula, one from Alexandria in space group Pmn2_1, lies 5 meV per atom below the crystal."], "on_the_method": {"known_error": "None applies, since it gives no value."}}, "run_times": {"this_property": ["The learned potential PET-OMat, first guess at the structure, which DFT may not use (8 atoms): 16 s on 4 vCPUs (AMD EPYC).", "The learned potential PET-OMat, screening and relaxations of candidate slabs, 4 runs (at most 128 atoms): from 29 s (1 face) to 6.3 min (13 faces) on 16 vCPUs, summing to 9.9 min.", "r²SCAN+rVV10 relaxation in a fixed cell, 4 runs (cell with vacuum, 4 steps): from 51 s (40 atoms, 4 k-points) to 2.1 min (64 atoms, 6 k-points) on 16 vCPUs (AMD EPYC), summing to 5.1 min.", "r²SCAN+rVV10 single point, 16 runs: from 20 s (40 atoms, 3 k-points, cell with vacuum) to 4.9 min (64 atoms, 32 k-points, cell with vacuum) on 16 vCPUs (AMD EPYC), summing to 25 min.", "r²SCAN+rVV10 single point, 5 runs: from 17 s (8 atoms, 72 k-points) to 48 s (40 atoms, 2 k-points, cell with vacuum) on 4 vCPUs (AMD EPYC), summing to 2.2 min.", "r²SCAN+rVV10 single point with band energies, 2 runs (64 atoms, cell with vacuum): 2.7 min (6 k-points, bands at 17 k-points) and 3.0 min (5 k-points, bands at 15 k-points) on 16 vCPUs (AMD EPYC).", "r²SCAN+rVV10 single point with band energies, 2 runs (8 atoms, bands at 1 k-point): 9 s (49 k-points) and 10 s (100 k-points) on 4 vCPUs (AMD EPYC).", "HSE06 single point (8 atoms, 100 k-points): 23 s on 16 vCPUs (AMD EPYC).", "HSE06 single point, 2 runs (40 atoms, cell with vacuum): 6.3 min (2 k-points) and 17 min (3 k-points) on 16 vCPUs (AMD EPYC).", "Together these used 19 vCPU-hours.", "These runs were for 6 cuts of its faces together."]}}